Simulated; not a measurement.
{"series": "Crystals in Pm-3n with 2 Ir and 6 X in the primitive cell: Hall coefficients", "what_changes": "the element X, and at times its site or the structure's type", "about": "These values are gathered from the members' own records, and the series may have further members that aren't given here. A pair of members is compared in the methods that have both. The methods disagree on it if two put it in opposite orders, each by more than any stated margin, and it's otherwise too close to tell if one is within that margin. Signs are counted likewise. A percentage is null where the mean size is within the margin. Agreement between methods doesn't show that they're right.", "quantities": [{"quantity": "the mean weak-field Hall coefficient at 295 K, for equal mean free paths, in 1e-10 m³/C", "methods_and_checks": ["Plane-wave PAW DFT, on perfect crystals at zero pressure, some of which may really be disordered, or stable only at another pressure or temperature. The main method is r²SCAN. Every method takes the main one's 0 K lattice. The transport is semiclassical, and the scattering isn't calculated: all states are assumed to have equal paths. The mean is a third of the Hall tensor's trace, and is negative for electrons. Our Hall coefficients missed their lab check, which was fixed beforehand for equal paths. In 15 nonmagnetic compounds at room temperature, two of them silicides and none an aluminide, the main method's differed from the measured ones by a median 59%, with one sign wrong, and 5 of 14 elements' signs were wrong too. For equal times the compounds' differed by 57%, with no sign wrong. With the phonons' own scattering they differed by 39%, with no sign wrong, in the 14 that gave a value. Most of the measurements are of films or were read off figures, and three doubtful ones were left out. Other studies of three of our worst misses, which we looked for only afterwards, differ from those used by up to tenfold and lie nearer to ours, so these figures may overstate our errors up to twofold."], "members": [{"member": "V3Ir (Pm-3n)", "note": "In HSE06 the program warned of a possible lower state, with a gap or unpaired spins, though true metals can get that warning too. None was searched for. The mean Hall coefficient's sign depends on the scattering: r²SCAN's for equal paths is the opposite of that for the phonons' own scattering in r²SCAN, and so may be wrong. In r²SCAN its bands' parts of the mean Hall coefficient for equal paths nearly cancel, so unequal scattering could change even its sign.", "r²SCAN": -0.657, "PBEsol": -1.28, "LAK": -0.738, "HSE06": -0.893, "r²SCAN with spin–orbit coupling": -0.457}, {"member": "Nb3Ir (Pm-3n)", "note": "In HSE06 the program warned of a possible lower state, with a gap or unpaired spins, though true metals can get that warning too. None was searched for. The mean Hall coefficient's sign depends on the scattering: r²SCAN's for equal paths is the opposite of that for the phonons' own scattering in r²SCAN, and so may be wrong.", "r²SCAN": -1.25, "PBEsol": -1.26, "LAK": -0.248, "HSE06": 0.821, "r²SCAN with spin–orbit coupling": -0.781}, {"member": "Mo3Ir (Pm-3n)", "note": "In HSE06 the program warned of a possible lower state, with a gap or unpaired spins, though true metals can get that warning too. None was searched for. Its lattice has imaginary harmonic phonons at 295 K in r²SCAN, of up to 6.4i meV. Whether the real crystal keeps this structure wasn't calculated. In r²SCAN the program warned that its phonons hadn't converged with their meshes. The mean Hall coefficient's sign depends on the scattering: r²SCAN's for equal paths is the opposite of that for equal times, and so may be wrong. In r²SCAN its bands' parts of the mean Hall coefficient for equal paths nearly cancel, so unequal scattering could change even its sign.", "r²SCAN": 0.496, "PBEsol": 0.604, "LAK": 0.113, "HSE06": -0.18, "r²SCAN with spin–orbit coupling": -0.252}], "agreement": {"margin": 0.05, "all methods": {"on_each_member's_sign": {"agree": 1, "disagree": 2}, "on_each_pair's_order": {"agree": 1, "disagree": 2}}, "PBEsol against r²SCAN": {"on_each_member's_sign": {"agree": 3, "disagree": 0}, "on_each_pair's_order": {"agree": 2, "disagree": 0, "too_close_to_tell": 1}, "mean_difference": -0.175, "mean_absolute_difference_as_percent_of_the_mean_size": 30.8, "mean_absolute_difference_in_changes_between_members_as_percent_of_their_mean_size": 41.9}, "LAK against r²SCAN": {"on_each_member's_sign": {"agree": 3, "disagree": 0}, "on_each_pair's_order": {"agree": 2, "disagree": 1}, "mean_difference": 0.179, "mean_absolute_difference_as_percent_of_the_mean_size": 61.0, "mean_absolute_difference_in_changes_between_members_as_percent_of_their_mean_size": 79.3}, "HSE06 against r²SCAN": {"on_each_member's_sign": {"agree": 1, "disagree": 2}, "on_each_pair's_order": {"agree": 1, "disagree": 2}, "mean_difference": 0.386, "mean_absolute_difference_as_percent_of_the_mean_size": 124.1, "mean_absolute_difference_in_changes_between_members_as_percent_of_their_mean_size": 157.3}, "r²SCAN with spin–orbit coupling against r²SCAN": {"on_each_member's_sign": {"agree": 2, "disagree": 1}, "on_each_pair's_order": {"agree": 3, "disagree": 0}, "mean_difference": -0.0263, "mean_absolute_difference_as_percent_of_the_mean_size": 59.0, "mean_absolute_difference_in_changes_between_members_as_percent_of_their_mean_size": 69.7}}}, {"quantity": "the mean weak-field Hall coefficient at 295 K, for equal relaxation times, in 1e-10 m³/C", "methods_and_checks": ["Plane-wave PAW DFT, on perfect crystals at zero pressure, some of which may really be disordered, or stable only at another pressure or temperature. The main method is r²SCAN. Every method takes the main one's 0 K lattice. The transport is semiclassical, and the scattering isn't calculated: all states are assumed to have equal times. The mean is a third of the Hall tensor's trace, and is negative for electrons. Our Hall coefficients missed their lab check, which was fixed beforehand for equal paths. In 15 nonmagnetic compounds at room temperature, two of them silicides and none an aluminide, the main method's differed from the measured ones by a median 59%, with one sign wrong, and 5 of 14 elements' signs were wrong too. For equal times the compounds' differed by 57%, with no sign wrong. With the phonons' own scattering they differed by 39%, with no sign wrong, in the 14 that gave a value. Most of the measurements are of films or were read off figures, and three doubtful ones were left out. Other studies of three of our worst misses, which we looked for only afterwards, differ from those used by up to tenfold and lie nearer to ours, so these figures may overstate our errors up to twofold."], "members": [{"member": "V3Ir (Pm-3n)", "note": "In HSE06 the program warned of a possible lower state, with a gap or unpaired spins, though true metals can get that warning too. None was searched for. The mean Hall coefficient's sign depends on the scattering: r²SCAN's for equal paths is the opposite of that for the phonons' own scattering in r²SCAN, and so may be wrong. In r²SCAN its bands' parts of the mean Hall coefficient for equal paths nearly cancel, so unequal scattering could change even its sign.", "r²SCAN": -0.048, "PBEsol": -0.193, "LAK": -0.196, "HSE06": 0.087, "r²SCAN with spin–orbit coupling": 0.384}, {"member": "Nb3Ir (Pm-3n)", "note": "In HSE06 the program warned of a possible lower state, with a gap or unpaired spins, though true metals can get that warning too. None was searched for. The mean Hall coefficient's sign depends on the scattering: r²SCAN's for equal paths is the opposite of that for the phonons' own scattering in r²SCAN, and so may be wrong.", "r²SCAN": -0.042, "PBEsol": -0.303, "LAK": 0.319, "HSE06": 0.475, "r²SCAN with spin–orbit coupling": 0.342}, {"member": "Mo3Ir (Pm-3n)", "note": "In HSE06 the program warned of a possible lower state, with a gap or unpaired spins, though true metals can get that warning too. None was searched for. Its lattice has imaginary harmonic phonons at 295 K in r²SCAN, of up to 6.4i meV. Whether the real crystal keeps this structure wasn't calculated. In r²SCAN the program warned that its phonons hadn't converged with their meshes. The mean Hall coefficient's sign depends on the scattering: r²SCAN's for equal paths is the opposite of that for equal times, and so may be wrong. In r²SCAN its bands' parts of the mean Hall coefficient for equal paths nearly cancel, so unequal scattering could change even its sign.", "r²SCAN": -0.428, "PBEsol": -0.204, "LAK": -1.99, "HSE06": -2.41, "r²SCAN with spin–orbit coupling": -1.14}], "agreement": {"margin": 0.05, "all methods": {"on_each_member's_sign": {"agree": 1, "disagree": 2}, "on_each_pair's_order": {"agree": 0, "disagree": 2, "too_close_to_tell": 1}}, "PBEsol against r²SCAN": {"on_each_member's_sign": {"agree": 1, "disagree": 0, "too_close_to_tell": 2}, "on_each_pair's_order": {"agree": 0, "disagree": 1, "too_close_to_tell": 2}, "mean_difference": -0.0607, "mean_absolute_difference_as_percent_of_the_mean_size": 121.6, "mean_absolute_difference_in_changes_between_members_as_percent_of_their_mean_size": 125.6}, "LAK against r²SCAN": {"on_each_member's_sign": {"agree": 1, "disagree": 0, "too_close_to_tell": 2}, "on_each_pair's_order": {"agree": 2, "disagree": 0, "too_close_to_tell": 1}, "mean_difference": -0.45, "mean_absolute_difference_as_percent_of_the_mean_size": 399.8, "mean_absolute_difference_in_changes_between_members_as_percent_of_their_mean_size": 498.2}, "HSE06 against r²SCAN": {"on_each_member's_sign": {"agree": 1, "disagree": 0, "too_close_to_tell": 2}, "on_each_pair's_order": {"agree": 2, "disagree": 0, "too_close_to_tell": 1}, "mean_difference": -0.443, "mean_absolute_difference_as_percent_of_the_mean_size": 508.5, "mean_absolute_difference_in_changes_between_members_as_percent_of_their_mean_size": 647.4}, "r²SCAN with spin–orbit coupling against r²SCAN": {"on_each_member's_sign": {"agree": 1, "disagree": 0, "too_close_to_tell": 2}, "on_each_pair's_order": {"agree": 2, "disagree": 0, "too_close_to_tell": 1}, "mean_difference": 0.0347, "mean_absolute_difference_as_percent_of_the_mean_size": 295.0, "mean_absolute_difference_in_changes_between_members_as_percent_of_their_mean_size": 296.4}}}, {"quantity": "the mean weak-field Hall coefficient at 295 K, for the phonons' own scattering, in 1e-10 m³/C", "methods_and_checks": ["Plane-wave PAW DFT, on perfect crystals at zero pressure, some of which may really be disordered, or stable only at another pressure or temperature. The main method is r²SCAN. The linearised Boltzmann equation was solved at 295 K, at each functional's own 0 K lattice and without spin–orbit coupling, with harmonic phonons and their couplings from density-functional perturbation theory. It leaves out thermal expansion, anharmonicity, defects and all other scattering. The mean is a third of the Hall tensor's trace, and is negative for electrons. Our Hall coefficients missed their lab check, which was fixed beforehand for equal paths. In 15 nonmagnetic compounds at room temperature, two of them silicides and none an aluminide, the main method's differed from the measured ones by a median 59%, with one sign wrong, and 5 of 14 elements' signs were wrong too. For equal times the compounds' differed by 57%, with no sign wrong. With the phonons' own scattering they differed by 39%, with no sign wrong, in the 14 that gave a value. Most of the measurements are of films or were read off figures, and three doubtful ones were left out. Other studies of three of our worst misses, which we looked for only afterwards, differ from those used by up to tenfold and lie nearer to ours, so these figures may overstate our errors up to twofold."], "members": [{"member": "V3Ir (Pm-3n)", "note": "In HSE06 the program warned of a possible lower state, with a gap or unpaired spins, though true metals can get that warning too. None was searched for.", "r²SCAN": 0.617}, {"member": "Nb3Ir (Pm-3n)", "note": "In HSE06 the program warned of a possible lower state, with a gap or unpaired spins, though true metals can get that warning too. None was searched for.", "r²SCAN": 1.2}, {"member": "Mo3Ir (Pm-3n)", "note": "In HSE06 the program warned of a possible lower state, with a gap or unpaired spins, though true metals can get that warning too. None was searched for. Its lattice has imaginary harmonic phonons at 295 K in r²SCAN, of up to 6.4i meV. Whether the real crystal keeps this structure wasn't calculated. In r²SCAN the program warned that its phonons hadn't converged with their meshes. There's no value in r²SCAN."}]}, {"quantity": "the transverse magnetoresistance at 295 K, in 10 T and for a path of 10 nm, in %", "methods_and_checks": ["Plane-wave PAW DFT, on perfect crystals at zero pressure, some of which may really be disordered, or stable only at another pressure or temperature. The main method is r²SCAN. Every method takes the main one's 0 K lattice. The transport is semiclassical, and the scattering isn't calculated: all states are assumed to have equal paths. It's a mean over three axes at right angles, and has no lab check."], "members": [{"member": "V3Ir (Pm-3n)", "note": "In HSE06 the program warned of a possible lower state, with a gap or unpaired spins, though true metals can get that warning too. None was searched for.", "r²SCAN": 1.4, "PBEsol": 1.4, "LAK": 1.5, "HSE06": 2.2, "r²SCAN with spin–orbit coupling": 1.1}, {"member": "Nb3Ir (Pm-3n)", "note": "In HSE06 the program warned of a possible lower state, with a gap or unpaired spins, though true metals can get that warning too. None was searched for.", "r²SCAN": 1.8, "PBEsol": 2.2, "LAK": 1.5, "HSE06": 1.3, "r²SCAN with spin–orbit coupling": 1.6}, {"member": "Mo3Ir (Pm-3n)", "note": "In HSE06 the program warned of a possible lower state, with a gap or unpaired spins, though true metals can get that warning too. None was searched for. Its lattice has imaginary harmonic phonons at 295 K in r²SCAN, of up to 6.4i meV. Whether the real crystal keeps this structure wasn't calculated. In r²SCAN the program warned that its phonons hadn't converged with their meshes.", "r²SCAN": 4.2, "PBEsol": 3.9, "LAK": 4.4, "HSE06": 4.2, "r²SCAN with spin–orbit coupling": 2.9}], "agreement": {"margin": 0.01, "all methods": {"on_each_member's_sign": {"agree": 3, "disagree": 0}, "on_each_pair's_order": {"agree": 2, "disagree": 1}}, "PBEsol against r²SCAN": {"on_each_member's_sign": {"agree": 3, "disagree": 0}, "on_each_pair's_order": {"agree": 3, "disagree": 0}, "mean_difference": 0.0333, "mean_absolute_difference_as_percent_of_the_mean_size": 9.5, "mean_absolute_difference_in_changes_between_members_as_percent_of_their_mean_size": 25.0}, "LAK against r²SCAN": {"on_each_member's_sign": {"agree": 3, "disagree": 0}, "on_each_pair's_order": {"agree": 2, "disagree": 0, "too_close_to_tell": 1}, "mean_difference": 0.0, "mean_absolute_difference_as_percent_of_the_mean_size": 8.1, "mean_absolute_difference_in_changes_between_members_as_percent_of_their_mean_size": 17.9}, "HSE06 against r²SCAN": {"on_each_member's_sign": {"agree": 3, "disagree": 0}, "on_each_pair's_order": {"agree": 2, "disagree": 1}, "mean_difference": 0.1, "mean_absolute_difference_as_percent_of_the_mean_size": 17.6, "mean_absolute_difference_in_changes_between_members_as_percent_of_their_mean_size": 46.4}, "r²SCAN with spin–orbit coupling against r²SCAN": {"on_each_member's_sign": {"agree": 3, "disagree": 0}, "on_each_pair's_order": {"agree": 3, "disagree": 0}, "mean_difference": -0.6, "mean_absolute_difference_as_percent_of_the_mean_size": 24.3, "mean_absolute_difference_in_changes_between_members_as_percent_of_their_mean_size": 39.3}}}]}